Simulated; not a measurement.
{"formula": "KTl2AgF8", "space_group": "Pmmm", "property": "spin–orbit splittings at the band edges", "method": {"name": "r²SCAN with spin–orbit coupling", "program": "dft", "known_error": "In our tests on 11 semiconductors with no atom heavier than tellurium, r²SCAN's split-off energies were typically 5% under the measured ones (in Carrier and Wei, arXiv:cond-mat/0403409), while its gaps are usually too narrow, and its spin splittings have had only one test against measurement (Sakano et al., arXiv:1205.3005)."}, "notes": ["The bands, and so the gap, were made self-consistent with spin–orbit coupling, with no atom moved.", "The crystal has an inversion, which with time reversal keeps every level twofold, so no band's spins are split.", "Coordinates of k are in the reciprocal axes of the conventional cell.", "The remaining notes are on the crystal's structure and ground state.", "r²SCAN puts Cu's and Ag's filled d levels too high, so such a compound's gap is typically 1 to 2 eV too narrow, and can close.", "With spin–orbit coupling a gap in r²SCAN is usually too narrow, so it needn't be nearer the real one than the gap without."], "structure": {"cell": {"a": 3.806, "b": 6.03, "c": 7.589}, "sites": [["K", "1a", 0, 0, 0], ["Tl", "2t", 0.5, 0.5, 0.252], ["Ag", "1c", 0, 0, 0.5], ["F", "2o", 0.5, 0.2921, 0], ["F", "2p", 0.5, 0.2839, 0.5], ["F", "4u", 0, 0.2882, 0.2559]], "relaxed_in": "r²SCAN", "starting_structure": "a calculated one from the Alexandria database"}, "values": {"r²SCAN_gap_without_the_coupling_eV": 0.44, "r²SCAN_gap_with_the_coupling_eV": 0.33, "valence_top_at": "Γ", "conduction_bottom_at": "Γ", "valence_spin_splitting_meV": 0, "valence_spin_splitting_coefficient_α_eV_Å": 0, "conduction_spin_splitting_meV": 0, "conduction_spin_splitting_coefficient_α_eV_Å": 0}, "ground_state": {"method": "r²SCAN", "program": "dft", "energy_above_hull_meV_per_atom": 38, "magnetic_order": "none"}, "notes_on_the_results": {"notes": ["Without the coupling, the valence edge at the zone-boundary point k = (0.5, 0, 0.5) has three levels within 374 meV. With it, the second pair of levels there lies 137 meV lower than the first, and the third 438 meV lower. The closest fit to one threefold level has a split-off energy of 196 meV. That doesn't count as a value, since levels so far apart may be unrelated, and fit by chance.", "Without the coupling, the conduction edge isn't a threefold level that lies clear of the other bands, so it gets no split-off energy.", "The remaining notes are on the crystal's structure and ground state.", "The crystal's relaxation began in space group P-1 with 12 atoms in the primitive cell, and ended within 0.03 Å of the higher symmetry of space group Pmmm."]}, "run_times": {"this_property": ["r²SCAN+SOC single point with band energies (12 atoms, 84 k-points, with a search for the band edges over many further k-points): 12 s on 16 vCPUs (Intel Xeon)."]}}